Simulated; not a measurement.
{"formula": "Rb2K4Co2O5", "space_group": "P4_2/mnm", "property": "relaxed structure and formation energy", "method": {"name": "r²SCAN+U (U = 2.3 eV on Co)", "program": "dft", "known_error": "On oxides and halides with a U in our tests, it missed measured formation enthalpies by 0.03 eV per atom and volumes by 1% on average. Its competing phases and elements may have used any of our builds. Put on one zero, their energies agreed within 0.13 meV per atom in nine of ten, but about one magnetic run in fifty ended in another state."}, "notes": ["A learned potential took the relaxation's first steps, and DFT finished it. No distortion of lower symmetry was looked for, except any that an order of spins or orbitals brings, so the crystal may be unstable against one.", "The hull is built from a list of measured and predicted phases of these elements, in the same method. Most of those were relaxed by a learned potential and then loosely by DFT, which in a few left the potential's cell as it was.", "The energies of the metals with a U, and of O₂, F₂ and Cl₂, each have a shift that is fitted to measured formation enthalpies.", "A label such as K1 counts that element's sites, in the structure's order.", "The formation energy is relative to bcc Rb, bcc K, Co's fitted energy and O₂'s fitted energy.", "Our list of phases has no other structure of this formula, so none was compared.", "In our tests on oxides, the gap in r²SCAN with a U missed measured ones by 0.5 eV on average, and was about as often too wide as too narrow.", "r²SCAN+U can choose the wrong magnetic order, or give one to a crystal that really has none."], "caution": "Some of these results are doubtful; see the notes after them.", "structure": {"cell": {"a": 6.684, "c": 11.768}, "sites": [["Rb", "4f", 0.3147, 0.3147, 0], ["K", "4d", 0, 0.5, 0.25], ["K", "4e", 0, 0, 0.221], ["Co", "4g", 0.2043, 0.7957, 0], ["O", "2a", 0, 0, 0], ["O", "8j", 0.2167, 0.2167, 0.3589]], "relaxed_in": "r²SCAN+U (U = 2.3 eV on Co)", "before_relaxation": {"source": "a calculated one from the Materials Project", "space_group": "P4_2/mnm", "cell": {"a": 6.702, "c": 11.675}, "sites": [["Rb", "4f", 0.312, 0.312, 0], ["K", "4d", 0, 0.5, 0.25], ["K", "4e", 0, 0, 0.2207], ["Co", "4g", 0.2058, 0.7942, 0], ["O", "2a", 0, 0, 0], ["O", "8j", 0.2183, 0.2183, 0.3588]]}}, "values": {"formation_energy_eV_per_atom": -1.359, "energy_above_hull_meV_per_atom": 0, "band_gap_eV": 2.07, "gap_is_direct": true, "least_direct_gap_eV": 2.07, "density_g_per_cm3": 3.32, "volume_Å3_per_atom": 20.22, "magnetic_order": "antiferromagnetic", "kind_of_order_is_decided_in_this_method": true, "net_moment_μB_per_formula_unit": 0.0, "dimensions_of_bonding": 3, "is_polar": false, "nearest_neighbours_Å": {"Co–O": 1.82, "K–O": 2.6, "Rb–O": 2.97}, "neighbours": {"Rb": "5 O (1 at 2.97 and 4 at 3.17 Å)", "K1": "4 O at 2.71 Å [KO₄ tetrahedron, angles 103 to 123°]", "K2": "5 O (1 at 2.60, 2 at 2.61 and 2 at 2.84 Å)", "Co": "3 O (2 at 1.82 and 1 at 1.93 Å) [CoO₃ trigonal plane]", "O1": "2 Co at 1.93 Å (180° apart), 2 K at 2.60 Å and 2 Rb at 2.97 Å", "O2": "1 Co at 1.82 Å, 4 K (1 at 2.61, 2 at 2.71 and 1 at 2.84 Å) and 2 Rb at 3.17 Å"}, "shortest_distances_of_other_pairs_Å": {"K–Co": 3.24, "Rb–Co": 3.3, "K–K": 3.36, "Rb–Rb": 3.5, "Rb–K": 3.72, "Co–Co": 3.86}, "lowest_mixture_of_other_formulas": [{"formula": "K10Co4O9", "space_group": "P1", "share_of_atoms": 0.442, "formation_energy_eV_per_atom": -1.364, "structure_is_from": "the Materials Project"}, {"formula": "Rb4CoO3", "space_group": "P-1", "share_of_atoms": 0.308, "formation_energy_eV_per_atom": -1.285, "structure_is_by_analogy": true}, {"formula": "K6Co2O5", "space_group": "P4_2/mnm", "share_of_atoms": 0.25, "formation_energy_eV_per_atom": -1.357, "structure_is_from": "the Materials Project"}], "energy_above_that_mixture_meV_per_atom": -21}, "notes_on_the_results": {"notes": ["Through its 3 O, Co shares a corner with 1 Co (Co–O–Co 180°). That count leaves out Rb and K.", "The relaxed crystal is itself among the listed phases, one from the Materials Project, and the Materials Project or the COD lists a sample in its space group.", "Occupations of the d shells' natural orbitals, out of 1 for each spin, with U = 2.3 eV on Co: Co, majority 1.00 × 2, 0.99 × 2, 0.94 and minority 0.99, 0.86, 0.23, 0.20, 0.10.", "The electrons with a U may settle in several states, and this is the lowest that a search found in this cell.", "The band gap is direct, at Γ. The valence bands are as high at X, to within 0.01 eV."]}, "run_times": {"relaxation_and_ground_state": ["The learned potential PET-OMat, first guess at the structure, which DFT may not use (26 atoms): 8 s on 4 vCPUs (Intel Xeon).", "r²SCAN+U single point, 11 runs (26 atoms, spin-polarised): from 21 s (16 k-points, light settings) to 42 s (18 k-points, light settings) on 4 vCPUs (AMD EPYC), summing to 5.6 min.", "r²SCAN+U single point, 7 runs (spin-polarised): from 11 s (52 atoms, 8 k-points, light settings) to 36 s (26 atoms, 72 k-points) on 16 vCPUs (AMD EPYC), summing to 2.5 min.", "r²SCAN+U search for the lowest filling of the orbitals, 2 runs (26 atoms, 8 k-points, spin-polarised, light settings): 29 s to 1.9 min each on 4 vCPUs (AMD EPYC).", "r²SCAN+U relaxation, 2 runs (26 atoms, 16 k-points, spin-polarised): 20 s (6 steps) and 25 s (5 steps) on 16 vCPUs (AMD EPYC).", "r²SCAN+U single point (26 atoms, 18 k-points, light settings): 12 s on 4 vCPUs (AMD EPYC).", "r²SCAN+U single point with band energies, 2 runs (26 atoms, 72 k-points, spin-polarised): 50 s (bands at 16 k-points) and 73 s (bands at 55 k-points) on 16 vCPUs (AMD EPYC).", "Together these used 2.0 vCPU-hours."]}}